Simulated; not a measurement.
{"formula": "Ti2Ir2GaAl", "space_group": "P-6m2", "property": "Mössbauer parameters", "of": {"nucleus": "193Ir"}, "method": {"name": "r²SCAN", "program": "dft", "known_error": "These runs use the DFT code's usual PAW data, as the ground state did."}, "notes": ["The hyperfine field rests on the calculated magnetic order, leaves out its orbital and dipolar parts, which can be as large, and isn't given as a value. It has hardly been tested at this nucleus, and may be several times off.", "Spin–orbit coupling is left out, which can move the gradients at and beside Ir. In our tests it moved some heavy elements' by next to nothing, and Bi's in Bi₂Se₃ by over half.", "The gradients are those of the magnetic state, whose order, uneven filling of the orbitals or slight distortion can give a site a gradient or an asymmetry that the structure's symmetry forbids."], "caution": "The crystal's structure or ground state is in some doubt; see the notes after the results.", "structure": {"cell": {"a": 4.377, "c": 5.344}, "sites": [["Ti", "2g", 0, 0, 0.2553], ["Ir", "1c", "1/3", "2/3", 0], ["Ir", "1f", "2/3", "1/3", 0.5], ["Ga", "1d", "1/3", "2/3", 0.5], ["Al", "1e", "2/3", "1/3", 0]], "relaxed_in": "r²SCAN", "starting_structure": "a calculated one from the Open Quantum Materials Database"}, "values": {"sites": {"Ir1": {"isomer_shift_mm_per_s": 0.83, "quadrupole_splitting_mm_per_s": 3.96, "Vzz_1e21_V_per_m2": 25.7, "asymmetry": 0.01, "Vzz_axis": "along c (towards a neighbouring Ga)", "contact_hyperfine_field_T": null}, "Ir2": {"isomer_shift_mm_per_s": 0.75, "quadrupole_splitting_mm_per_s": 3.92, "Vzz_1e21_V_per_m2": 25.4, "asymmetry": 0.01, "Vzz_axis": "along c (towards a neighbouring Al)", "contact_hyperfine_field_T": null}}, "mean_isomer_shift_mm_per_s": 0.79}, "ground_state": {"method": "r²SCAN", "program": "dft", "energy_above_hull_meV_per_atom": 105, "magnetic_order": "antiferromagnetic"}, "notes_on_the_results": {"notes": ["The parameters are for atoms at rest. Velocities are for the γ ray of 73 keV. The splitting has the sign of eQVzz, for the ground level's tabulated quadrupole moment Q of +751 mb (Stone, IAEA, INDC(NDS)-0833, 2021). A site's number counts its element's sites in the structure's order.", "At Ir1 the calculation gives a contact hyperfine field of zero.", "At Ir2 the calculation gives a contact hyperfine field of size 3.2 T.", "By Löwdin's projections in the DFT code, Ir1's d orbitals hold 8.14 electrons, and dxy + dx²−y² − (dxz + dyz)/2 − dz² is 0.00, with z along the axis of Vzz; Ir2's d orbitals hold 8.13 electrons, and dxy + dx²−y² − (dxz + dyz)/2 − dz² is −0.08, with z along the axis of Vzz. These counts move charge from anions to cations, so they compare only between sites with like neighbours, and to about 0.03 electron. A positive imbalance makes Vzz more positive, but uneven p orbitals, which aren't counted, often outweigh it.", "The isomer shift is against Ir metal, from the density at the nucleus by a straight line that is fitted to the measured shifts of 7 sites. So few sites make the known error itself unsure, and five of them are complex ions, which we calculated in salts of our own choice.", "The remaining notes are on the crystal's structure and ground state.", "DFT often gives a metal weak moments that the real one lacks, so this one's may not be real."]}, "run_times": {"this_property": ["r²SCAN single point with electric field gradients (12 atoms, 1,080 k-points, spin-polarised): 86 s on 16 vCPUs (Intel Xeon).", "r²SCAN single point with electric field gradients on a coarser k-mesh as a check (12 atoms, 540 k-points, spin-polarised): 4.2 min on 4 vCPUs (Intel Xeon).", "r²SCAN single point (12 atoms, 864 k-points, spin-polarised): 64 s on 16 vCPUs (AMD EPYC).", "Together these used 57 vCPU-minutes."]}}